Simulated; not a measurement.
{"formula": "EuAu2Ge2", "space_group": "I4/mmm", "property": "Mössbauer parameters", "of": {"nucleus": "151Eu"}, "method": {"name": "r²SCAN", "program": "dft", "known_error": "In our tests its isomer shifts missed 26 measured ones by 1.3 mm/s on average, of a range of 14."}, "notes": ["The parameters are for atoms at rest. Velocities are for the γ ray of 21.54 keV. The coupling is eQVzz, for the ground level's tabulated quadrupole moment Q of +903 mb (Stone, IAEA, INDC(NDS)-0833, 2021).", "The isomer shift is against EuF₃, from the density at the nucleus by a straight line that is fitted to the measured shifts of 26 sites. It spreads the shifts of Eu(II) about half as widely again as they are measured. For Eu(III) it has held only in oxides and a fluoride. Beside Cl and Br, r²SCAN left that ion partly divalent, and its shift 4 mm/s too low. We haven't compared this nucleus's calculated couplings with measured ones.", "Spin–orbit coupling is left out, which can move the gradients at and beside Eu and Au. In our tests it moved some heavy elements' by next to nothing, and Bi's in Bi₂Se₃ by over half.", "The gradients are those of the magnetic state, whose order, uneven filling of the orbitals or slight distortion can give a site a gradient or an asymmetry that the structure's symmetry forbids.", "In a metal, Eu that is really trivalent or of intermediate valence can come out too nearly divalent, with a shift that is several mm/s too low.", "The remaining notes are on the crystal's structure and ground state.", "r²SCAN puts Eu's filled 4f levels too high, which narrows the gap of a compound of divalent Eu or closes it, and its volume can be 5% too small.", "r²SCAN can choose the wrong magnetic order in a metal."], "values": {"sites": {"Eu": {"isomer_shift_mm_per_s": -10.9, "quadrupole_coupling_mm_per_s": -1.36, "Vzz_1e21_V_per_m2": -1.08, "asymmetry": 0.19, "Vzz_axis": "along c"}}}, "structure": {"cell": {"a": 4.477, "c": 10.39}, "sites": [["Eu", "2a", 0, 0, 0], ["Au", "4d", 0, 0.5, 0.25], ["Ge", "4e", 0, 0, 0.3817]], "relaxed_in": "r²SCAN", "starting_structure": "a calculated one from the Materials Project"}, "ground_state": {"method": "r²SCAN", "program": "dft", "energy_above_hull_meV_per_atom": 0, "magnetic_order": "antiferromagnetic"}, "notes_on_the_results": {"notes": ["No hyperfine field is given, since in our tests at Eu and Gd its contact part was 3 to 8 times the whole measured field.", "The remaining notes are on the crystal's structure and ground state.", "Spin–orbit coupling takes the ground state's density of states at the Fermi level from 0.44 to 0.55 per eV per atom."]}, "run_times": {"this_property": ["r²SCAN single point with electric field gradients, 2 runs (10 atoms, spin-polarised): 1.9 min (972 k-points) and 3.1 min (1,920 k-points) on 16 vCPUs (AMD EPYC)."]}}